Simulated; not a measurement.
{"formula": "CdIn2GeAs4", "space_group": "I-42m", "property": "doping limits", "method": {"name": "r²SCAN+rVV10 supercells of the charged native defects, at one k-point, corrected for their size, and set against HSE06's band edges", "program": "VASP 6.6.1, with our DFT code for the band edges and the permittivity, and pydefect 0.10.1 for the correction", "known_error": "Where two crystals' limits differed by 0.75 eV or more, the one with the lower value had reached the higher measured carrier density in 26 of 26 p-type pairs, mostly against three oxides, and 36 of 47 n-type ones, and in wide gaps the limits can be too hopeful by 0.7 eV or more."}, "notes": ["The limits are from vacancies of Cd, In, Ge and As; interstitial Cd, In, Ge and As; the antisites As on Cd, As on Ge, As on In, Cd on As, Ge on Cd, Ge on In, In on Cd, Cd on Ge, Cd on In, Ge on As, In on As and In on Ge. Net charges are in brackets, with any spin. With its electrons paired, each is taken at its usual charges, or, if it has none, at growing charges of both signs, up to one that is too great for it, and beyond 4 only as far as its ions' full charges lead. Unpaired electrons are tried where one of those states has a level for them. A listed state needn't be the defect's stable one anywhere in the gap, and at a high charge may include carriers that the host traps beside it. The supercell has 48 atoms, and its images lie 11.2 Å apart. There, at one mean-value k-point, away from Γ, VASP relaxed 86 defect structures with PBEsol, and then, with r²SCAN+rVV10, each defect's best at each charge that it held. A relaxation stops, often at its first step in the second functional, once it is predicted to gain under 4 meV more in the first or 8 meV in the second, and that gain is counted. One that runs out of steps may have up to 50 meV left. The size correction (after Kumagai and Oba) uses a static permittivity of 15.4 to 15.5 by axis, from our DFT code's perturbation theory with r²SCAN. That functional gives this crystal a direct gap of only 0.16 eV, so the permittivity is a rough one, from a coarse k-mesh that avoids the points of high symmetry.", "A limit is the Fermi level at which the first of these native defects costs nothing, and says nothing of whether a dopant dissolves or is shallow."], "caution": "The crystal's structure or ground state is in some doubt; see the notes after the results.", "values": {"host_band_gap_eV": 0.47, "p_type_limit_above_valence_band_eV": 0.12, "n_type_limit_below_conduction_band_eV": -0.31, "growth_for_these_limits": "the best for each doping"}, "structure": {"cell": {"a": 6.024, "c": 11.69}, "sites": [["Cd", "2a", 0, 0, 0], ["In", "4d", 0, 0.5, 0.25], ["Ge", "2b", 0, 0, 0.5], ["As", "8i", 0.235, 0.235, 0.3811]], "relaxed_in": "r²SCAN+rVV10", "starting_structure": "a calculated one from the Alexandria database"}, "ground_state": {"method": "r²SCAN+rVV10", "program": "our DFT code", "energy_above_hull_meV_per_atom": 6, "magnetic_order": "none"}, "notes_on_the_results": {"notes": ["Aligned by the mean electrostatic potential, HSE06's valence-band top lies 0.14 eV below r²SCAN+rVV10's, and its conduction-band bottom 0.18 eV above r²SCAN+rVV10's, whose gap is 0.14 eV with the supercell's settings. The chemical potentials are bounded by the crystal's competing phases, calculated in our DFT code with r²SCAN+rVV10 at 0 K. Any lower form of its own formula is ignored. These energies put the crystal 6 meV per atom above its competing phases of other formulas, which is within the functional's error, so it is taken as level with them, which narrows the chemical potentials' range or fixes them.", "p-type limit: 0.12 eV, counted from the valence-band top into the gap. With the Fermi level there, In on Cd (+) costs nothing. By HSE06's edges that is too near the edge to tell whether p-type doping is hindered. This is with chemical potentials, counted from the elements at 0 K, of −0.17 eV for Cd, −0.60 eV for In, −0.12 eV for Ge and −0.12 eV for As, in equilibrium with solid InAs from the Materials Project, solid CdGeAs₂ from the Materials Project, solid Cd₃As₂ from the Materials Project and solid CdAs from the Materials Project.", "In that growth, with the Fermi level at the valence-band top, the formation energies, in the order in which the donors would pin it, are −0.12 eV for In on Cd (+), −0.03 eV for Ge on In (+), 0.49 eV for Ge on Cd (2+), 0.92 eV for As on In (2+), 0.51 eV for As on Ge (+), 1.03 eV for interstitial Cd (2+), 2.02 eV for As on Cd (3+), 1.39 eV for As on Cd (2+, spin 1/2), 2.09 eV for interstitial In (3+), 2.22 eV for Cd on As (3+), 2.39 eV for the As vacancy (3+), 2.57 eV for interstitial As (3+), 1.80 eV for interstitial Ge (2+), 1.81 eV for Cd on As (2+, spin 1/2), 0.92 eV for Ge on Cd (+, spin 1/2), 2.01 eV for interstitial As (2+, spin 1/2), 2.16 eV for interstitial In (2+, spin 1/2), 1.10 eV for As on In (+, spin 1/2), 2.31 eV for the As vacancy (2+, spin 1/2), 1.31 eV for As on Cd (+), 1.60 eV for Cd on As (+), 1.84 eV for the As vacancy (+), 1.94 eV for interstitial As (+), 2.39 eV for interstitial In (+) and 2.70 eV for interstitial Ge (+, spin 1/2). Where a defect costs more at a greater charge, by these energies it never takes that charge with the Fermi level in the gap. In on Cd (+) has 4 As at 2.66 Å, where Cd had 4 As at 2.65 Å.", "n-type limit: −0.31 eV, counted from the conduction-band bottom into the gap, and so inside the band. Only with the Fermi level there would Cd on In (−) cost nothing. This is with chemical potentials, counted from the elements at 0 K, of −0.35 eV for Cd, −0.66 eV for In, −0.05 eV for Ge and −0.07 eV for As, in equilibrium with solid InAs from the Materials Project, solid CdGeAs₂ from the Materials Project, solid GeAs₂ from the Materials Project and solid GeAs from the Materials Project.", "In that growth, with the Fermi level at the conduction-band bottom, the formation energies, in the order in which the acceptors would pin it, are 0.31 eV for Cd on In (−), 0.43 eV for In on Ge (−), 1.30 eV for Cd on Ge (2−), 1.49 eV for the Cd vacancy (2−), 2.36 eV for the In vacancy (3−), 4.04 eV for the Ge vacancy (4−), 1.10 eV for Ge on As (−), 3.39 eV for the Ge vacancy (3−, spin 1/2), 2.39 eV for the In vacancy (2−, spin 1/2), 3.71 eV for the As vacancy (3−), 5.04 eV for the As vacancy (4−, spin 1/2), 1.40 eV for Cd on Ge (−, spin 1/2), 2.91 eV for the As vacancy (2−, spin 1/2), 3.48 eV for In on As (2−), 5.38 eV for Cd on As (3−), 4.06 eV for Cd on As (2−, spin 1/2), 2.13 eV for Ge on In (−), 6.56 eV for interstitial As (3−), 2.19 eV for the As vacancy (−), 2.35 eV for In on Cd (−), 2.87 eV for In on As (−, spin 1/2), 3.00 eV for interstitial As (−) and 3.05 eV for Cd on As (−, spin 1). Where a defect costs more at a greater charge, by these energies it never takes that charge with the Fermi level in the gap. Cd on In (−) has 4 As at 2.62 Å, where In had 4 As at 2.63 Å.", "Interstitial Ge (4+), interstitial Ge (3+), Cd on As (5+) and Cd on As (4+) are left out, since each doesn't hold that charge here, and takes electrons from the valence band or from distant atoms. Interstitial As (2−), In on Ge (3−) and In on Ge (2−) are left out, since each doesn't hold that charge here, and gives electrons to the conduction band or to distant atoms. Whether a defect holds a charge was tested only in PBEsol or r²SCAN, so a state that is left out might be held with the Fermi level between r²SCAN's band edge and HSE06's. Both limits lie beyond r²SCAN's own band edges, so such a state could pin the Fermi level sooner. A hole or an electron in a wide orbital that is made of a band's own states is taken to move with that band's edge from r²SCAN to HSE06. The formation energies above include that change, which is 0.14 eV for the As vacancy (2+, spin 1/2), 0.18 eV for interstitial Ge (+, spin 1/2), 0.29 eV for As on Cd (3+), 0.29 eV for Cd on As (3+), 0.14 eV for Cd on As (2+, spin 1/2), 0.14 eV for the In vacancy (2−, spin 1/2), 0.36 eV for interstitial As (3−), 0.36 eV for Cd on As (3−), 0.18 eV for Cd on As (2−, spin 1/2), 0.14 eV for Cd on Ge (−, spin 1/2), 0.36 eV for Ge on In (−) and 0.36 eV for In on Cd (−).", "The remaining notes are on the crystal's structure and ground state.", "In r²SCAN+rVV10, a gap as narrow as this crystal's is often half the real one, or less."]}, "run_times": {"this_property": ["Our DFT code, r²SCAN single point, 2 runs (8 atoms): 11 s (75 k-points) and 14 s (200 k-points) on 4 vCPUs (AMD EPYC).", "Our DFT code, r²SCAN single point with band energies, 5 runs (8 atoms, 5×5×5 k-mesh): from 8 s (bands at 4 k-points) to 22 s (bands at 70 k-points) on 4 vCPUs (AMD EPYC), summing to 64 s.", "Our DFT code, HSE06 single point (8 atoms, 75 k-points): 41 s on 16 vCPUs (AMD EPYC).", "Our DFT code, HSE06 single point with band energies (8 atoms, 75 k-points, bands at 3 k-points): 69 s on 16 vCPUs (AMD EPYC).", "Our DFT code, r²SCAN DFPT permittivity and Born charges with their ground state (8 atoms, 75 k-points): 11 min on 4 vCPUs (AMD EPYC).", "Our DFT code, r²SCAN DFPT Γ-point phonons with their ground state (8 atoms, 75 k-points): 10 min on 16 vCPUs (AMD EPYC).", "pydefect, finite-size charge corrections, 136 runs: 2 to 3 s each on 4 vCPUs, summing to 5.5 min.", "Its runs, timed or not, include those on the perfect crystal, and any on an element, but not those behind its hull of competing phases."]}}